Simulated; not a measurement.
{"formula": "Sc4AgZnAl2", "space_group": "R-3m", "property": "optical response and colour of a metal", "method": {"name": "r²SCAN", "program": "dft", "known_error": "In our tests on 21 metals, its reflectance near 633 nm missed the measured one by 4 percentage points in the median, but by 19 to 28 in copper, TiN and AuAl₂, and in an earlier test by 38 in VN."}, "notes": ["The spectrum is that of independent particles, without local fields or spin–orbit coupling. The free electrons' damping isn't calculated, but taken as 0.1 eV. The transitions between bands are smeared by 0.1 eV, and their lifetimes, which would smooth peaks and dips, are left out.", "A reflectance is a flat surface's at normal incidence, and the colour is that of its mirror reflection in daylight. They and ε are means over polarisations. The film is free-standing and has that mean ε, and the sunlight is AM1.5G. The sphere is far smaller than the wavelength, and a value for a range is a mean over photon energy.", "The lowest plasmon is taken as the first energy at which ε₁ rises through zero with an ε₂ under 2, or under 5 if that zero is sharp. The strongest peak of energy loss can lie far higher. Over 8 eV ε₁ often grazes zero, so the plasmon can be many eV wide, and another zero could have counted. Its energy hasn't been tested against measurement."], "values": {"unscreened_plasma_energy_of_free_electrons_eV": 3.1, "polarisation_of_plasmon_and_onset": "none, as they are those of the mean ε", "lowest_plasmon_eV": 13.22, "interband_onset_eV": null, "reflectance_percent": {"450 nm": 46, "550 nm": 52, "633 nm": 54, "650 nm": 55}, "permittivity_at_633_nm": {"ε1": -0.9, "ε2": 19}, "interband_ε2": {"0.5 eV": 53, "0.75 eV": 14, "1 eV": 14, "1.25 eV": 21, "1.5 eV": 27, "2 eV": 18, "3 eV": 12, "5 eV": 6.6}, "plasmonic_quality_−ε1/ε2_at_633_nm": 0.05, "colour_CIELAB": {"L*": 77, "a*": -1, "b*": 5, "C*": 5}, "sunlight_absorbed_by_an_opaque_piece_percent": 47, "daylight_through_a_10_nm_film_percent": 27, "width_of_hyperbolic_range_eV": 0.0, "absorption_of_a_small_sphere_in_water_um2_per_um3": {"400 to 700 nm": 18, "700 to 1350 nm": 4.9}, "mean_interband_ε2_from_800_to_2500_nm": 22}, "structure": {"cell": {"a": 4.792, "c": 23.482}, "sites": [["Sc", "6c", 0, 0, 0.1264], ["Sc", "6c", 0, 0, 0.3765], ["Ag", "3a", 0, 0, 0], ["Zn", "3b", 0, 0, 0.5], ["Al", "6c", 0, 0, 0.2506]], "relaxed_in": "r²SCAN", "starting_structure": "a calculated one from the Alexandria database"}, "ground_state": {"method": "r²SCAN", "program": "dft", "energy_above_hull_meV_per_atom": 7, "magnetic_order": "none"}, "notes_on_the_results": {"notes": ["The mean ε₁ first rises through zero at 0.87 eV, but with an ε₂ of 13 that is too damped to count as a plasmon. The lowest zero that is sharp, or has little loss, is the plasmon at 13.22 eV.", "Up to 8 eV, the mean ε₂ of the transitions between bands has local peaks of 27 at 1.5 eV and 11 at 6.0 eV. It is already over 1 at 0.3 eV, the lowest energy that is looked at, so no onset is given. A clear window, in which it stays under 1 just above the plasmon, is looked for only where the plasmon lies under 5 eV.", "Between 0.5 and 5 eV, a small sphere of it in water absorbs with its most prominent peak at 4.92 eV, where its cross-section for each volume is 60 μm² per μm³ and ε is 0.08 + 6.7i for the polarisation that absorbs most. The sphere's plasmon needs ε₁ near −3.5 and a small ε₂.", "From 4.68 eV to 4.88 eV, ε₁ is negative for one polarisation and positive for another, and that is the widest of several such stretches. But to count as hyperbolic it has to be larger in size than ε₂ in both, and no such range is 0.05 eV wide. Within that stretch it comes nearest at 4.75 eV, where ε is −0.12 + 7.4i across c and 0.12 + 7.5i along c."]}, "run_times": {"this_property": ["r²SCAN single point with independent-particle optics (8 atoms, 500 k-points, 107 bands, k·p interpolation between the k-points): 62 s on 4 vCPUs (AMD EPYC)."]}}